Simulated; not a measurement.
{"material": "In on GaP(110)", "family": "semiconductors under one contact", "design": {"semiconductor": "GaP", "face": "(110)", "contact": "In"}, "name": "In on GaP(110)", "semiconductor": "GaP", "semiconductor_face": "(110)", "contact": "In", "contact_structure": "body-centred tetragonal", "contact_space_group": "I4/mmm", "spin": "none, so any magnetic order is left out", "terminating_element": null, "segregated_element": null, "method": "Periodic cells of alternating semiconductor and contact, each with two interfaces and its own orientation of the contact, which takes the strain. The learned potential PET-MAD chose each cell's endings and arrangement. Our DFT code then relaxed all but the semiconductor's middle in r²SCAN (PAW, 480 eV). A barrier joins r²SCAN's Fermi level to the bulk's HSE06 band edges through the electrostatic potential in that middle, with spin–orbit coupling in the valence edge. It and the interface energy are means of the cell's two interfaces. The interface energy is against the bulk semiconductor and the strained contact, whose strain energy is the learned potential's, at the chemical potentials given, which are in the middle of any range that is left free, and against the pure element for any added atoms. That with no reservoir has each cell at the potentials that favour it least, of those that the two crystals allow. A relaxation has settled once its forces are under 0.12 eV/Å and the next step promises under 0.03 eV, or once they are under 0.35 eV/Å and two steps have gained under 0.03 eV.", "check_against_measurements": {"summary": "The calculated electron barriers were compared with 84 published values, for cleanly laid metals and a few silicides on 16 semiconductors, and their difference between two semiconductors under one contact was 0.42 eV off (root mean square), or 0.38 eV without two partly finished cases. Diamond, SiC, GaN and ZnO were then set aside, as their barriers had been 0.6 to 1.2 eV off in separate checks of changing the contact, and on the other eleven it was 0.30 eV off, against 0.58 eV for predicting none, with barriers that were 0.16 eV too low on average, and nearly 0.4 eV on ZnS, ZnTe and CdTe. The difference between two contacts on one III–V crystal was worse than predicting none, and so was that between two nitrides or other such compounds on Si or Ge. On Ge, counting a later comparison, six of the seven contacts that were calculated under 0.35 eV measure 0.49 to 0.60. The ordered alloys, InAs, GaSb, AlSb, AlP, BP, BAs, BeTe, CdSe, the polar faces of CdS, compound contacts on any of these but Si and Ge, hole barriers, interface energies and the effect of changing the face are unchecked.", "properties": {"electron barrier": {"bar": "missed, with an error in a change of 0.42 eV, against a bar of 0.40 and 1.50 for predicting no change, once two partly finished cases are counted", "least_change_taken_as_resolved": "0.45 eV"}}, "failed": {"a barrier's change between two contacts on one III–V crystal": "an error in a change of 0.22 eV, against a bar of 0.40 and 0.17 for predicting no change", "a barrier's change between two nitrides or other such compounds on Si or Ge": "an error in a change of 0.36 eV, against a bar of 0.40 and 0.26 for predicting no change"}}, "notes": ["every interface is clean and at 0 K; the search lets the outer 3 to 4 Å of each crystal mix, which for a reactive metal can take up most or all of the contact, as that may be only 11 Å thick", "the search is short and can miss the lowest arrangement, and the barriers have no image lowering or band bending", "the k-mesh is shifted to leave out the zone's centre, so states at a band's very edge aren't sampled; a negative barrier means that the Fermi level lies in the band, and its size is rough", "VASP supplied the band edges' small steps from the k-mesh to the true extrema, and the spin–orbit shift"], "caution": "Some of these results are doubtful; see the notes after them.", "electron_barrier_eV": 1.59, "hole_barrier_eV": 0.64, "hse06_band_gap_eV": 2.23, "interface_energy_J_per_m2": 0.41, "interface_energy_with_no_reservoir_J_per_m2": 0.7, "values_are": "means over the cells", "cells_without_a_result": 0, "barrier_standard_error_eV": 0.07, "barrier_standard_error_is": "from the 0.14 eV by which such a contact's cells usually scatter", "chemical_potentials_against_the_elements_eV": {"Ga": -0.53, "P": -0.53, "In": 0.0}, "cells": [{"contact_face": "(001)", "contact_strains_percent": [2.9, -3.0], "area_angstrom2": 63.0, "formula": "Ga41In36P45", "electron_barrier_eV": 1.57, "hole_barrier_eV": 0.66, "interface_energy_J_per_m2": 0.39, "k_mesh": [4, 4, 1], "largest_force_eV_per_angstrom": 0.06, "relaxation_settled": true, "thickest_mixed_layer_angstrom": 0.0, "contact_atoms": 36, "contact_atoms_over_3.6_angstrom_from_the_semiconductors": 24, "structure_from_the_learned_potential": {"lattice_angstrom": [[3.854, 5.45, 0.0], [-7.707, 5.45, 0.0], [-3.899, 2.234, 43.368]], "species": ["In", "In", "In", "In", "In", "In", "In", "In", "In", "In", "In", "P", "In", "P", "P", "Ga", "Ga", "Ga", "P", "Ga", "P", "P", "P", "P", "P", "Ga", "Ga", "Ga", "Ga", "Ga", "Ga", "P", "P", "P", "Ga", "P", "Ga", "P", "Ga", "P", "Ga", "P", "Ga", "P", "Ga", "P", "Ga", "P", "Ga", "P", "Ga", "P", "Ga", "P", "Ga", "P", "Ga", "P", "Ga", "P", "Ga", "P", "Ga", "P", "Ga", "P", "Ga", "P", "Ga", "P", "Ga", "P", "Ga", "P", "Ga", "P", "P", "P", "P", "Ga", "Ga", "Ga", "Ga", "Ga", "Ga", "P", "P", "P", "P", "P", "Ga", "P", "Ga", "Ga", "Ga", "P", "P", "In", "P", "In", "In", "In", "In", "In", "In", "In", "In", "In", "In", "In", "In", "In", "In", "In", "In", "In", "In", "In", "In", "In", "In", "In"], "cartesian_positions_angstrom": [[1.661, 4.491, -18.205], [-5.949, 4.526, -18.143], [0.573, 7.543, -17.797], [-1.432, 5.263, -18.042], [-3.894, 7.108, -17.646], [-0.141, 1.336, -17.562], [-3.753, 4.522, -15.973], [-1.103, 3.208, -15.477], [-2.617, 8.725, -15.383], [2.006, 3.253, -15.481], [0.015, 5.379, -13.794], [1.96, 7.011, -13.643], [-3.848, 10.792, -13.668], [-1.973, 6.975, -13.58], [-5.729, 6.958, -13.538], [-3.843, 5.596, -13.461], [-1.904, 2.744, -11.594], [-1.909, 8.195, -11.557], [-3.838, 4.127, -11.609], [-5.783, 8.177, -11.518], [0.021, 4.103, -11.542], [-3.85, 9.512, -11.474], [1.929, 6.832, -9.655], [-1.905, 6.819, -9.641], [-5.777, 6.8, -9.614], [-3.837, 5.46, -9.648], [0.015, 5.458, -9.624], [-3.856, 10.911, -9.6], [-1.92, 2.733, -7.718], [-1.92, 8.183, -7.713], [-5.772, 8.175, -7.699], [-3.845, 4.096, -7.716], [0.011, 4.09, -7.7], [-3.852, 9.54, -7.684], [-3.847, 5.453, -5.783], [-1.922, 6.816, -5.784], [-7.706, 5.456, -5.77], [-5.777, 6.81, -5.775], [0.004, 5.454, -5.778], [-1.924, 1.368, -5.786], [-1.927, 8.175, -3.854], [-3.854, 4.088, -3.854], [-5.781, 8.175, -3.854], [-3.854, 9.538, -3.854], [-1.927, 2.725, -3.854], [0.0, 4.088, -3.854], [-3.854, 5.45, -1.927], [-1.927, 6.812, -1.927], [-7.708, 5.45, -1.927], [-5.781, 6.812, -1.927], [0.0, 5.45, -1.927], [-1.927, 1.362, -1.927], [-1.927, 8.175, 0.0], [-3.854, 4.088, 0.0], [-5.781, 8.175, 0.0], [-3.854, 9.538, 0.0], [-1.927, 2.725, 0.0], [0.0, 4.088, 0.0], [-3.854, 5.45, 1.927], [-1.927, 6.812, 1.927], [-7.708, 5.45, 1.927], [-5.781, 6.812, 1.927], [0.0, 5.45, 1.927], [-1.927, 1.362, 1.927], [-1.927, 8.175, 3.854], [-3.854, 4.088, 3.854], [-5.781, 8.175, 3.854], [-3.854, 9.538, 3.854], [-1.927, 2.725, 3.854], [0.0, 4.088, 3.854], [-3.858, 5.451, 5.78], [-1.932, 6.814, 5.785], [-7.708, 5.449, 5.785], [-5.784, 6.813, 5.783], [-0.007, 5.453, 5.772], [-1.931, 1.355, 5.771], [-0.013, 4.081, 7.682], [-3.858, 4.082, 7.701], [-3.859, 9.538, 7.716], [-1.934, 2.717, 7.695], [-5.788, 8.175, 7.716], [-1.935, 8.175, 7.721], [-0.024, 5.447, 9.601], [-3.861, 5.446, 9.627], [-3.858, 10.898, 9.65], [1.909, 6.787, 9.605], [-5.78, 6.809, 9.644], [-1.945, 6.819, 9.656], [-0.025, 4.041, 11.471], [-3.862, 4.087, 11.542], [-1.96, 2.707, 11.509], [-3.865, 9.562, 11.61], [-5.788, 8.176, 11.568], [-1.932, 8.179, 11.598], [-3.876, 11.028, 13.464], [1.941, 6.932, 13.516], [-5.859, 6.959, 13.594], [-0.037, 5.328, 13.659], [-1.933, 6.998, 13.648], [-3.871, 5.358, 13.795], [-1.932, 3.238, 15.439], [1.188, 3.277, 15.386], [-1.186, 8.645, 15.5], [-3.822, 9.997, 15.992], [-0.006, 6.893, 17.591], [-0.153, 1.696, 17.64], [-5.19, 5.496, 17.87], [-3.13, 7.724, 17.952], [1.683, 4.484, 18.179], [-2.084, 4.572, 18.142], [-5.565, 7.786, 20.316], [-3.188, 5.744, 20.913], [-0.241, 4.461, 20.771], [-3.564, 10.584, 20.233], [-1.013, 8.651, 20.02], [1.866, 7.321, 20.168], [0.023, 1.628, 22.822], [-5.075, 5.24, 23.303], [-2.056, 4.1, 23.388], [1.794, 4.466, 23.169], [-3.243, 8.451, 22.487], [-0.272, 7.062, 22.629]]}, "structure_relaxed_in_r2scan": {"lattice_angstrom": [[3.854, 5.45, 0.0], [-7.707, 5.45, 0.0], [-3.885, 2.337, 43.478]], "species": ["In", "In", "In", "In", "In", "In", "In", "In", "In", "In", "In", "P", "In", "P", "P", "Ga", "Ga", "Ga", "P", "Ga", "P", "P", "P", "P", "P", "Ga", "Ga", "Ga", "Ga", "Ga", "Ga", "P", "P", "P", "Ga", "P", "Ga", "P", "Ga", "P", "Ga", "P", "Ga", "P", "Ga", "P", "Ga", "P", "Ga", "P", "Ga", "P", "Ga", "P", "Ga", "P", "Ga", "P", "Ga", "P", "Ga", "P", "Ga", "P", "Ga", "P", "Ga", "P", "Ga", "P", "Ga", "P", "Ga", "P", "Ga", "P", "P", "P", "P", "Ga", "Ga", "Ga", "Ga", "Ga", "Ga", "P", "P", "P", "P", "P", "Ga", "P", "Ga", "Ga", "Ga", "P", "P", "In", "P", "In", "In", "In", "In", "In", "In", "In", "In", "In", "In", "In", "In", "In", "In", "In", "In", "In", "In", "In", "In", "In", "In", "In"], "cartesian_positions_angstrom": [[1.628, 4.298, -18.261], [-5.873, 4.421, -18.117], [0.564, 7.714, -17.956], [-1.333, 5.37, -18.073], [-3.897, 7.173, -17.66], [-0.296, 1.158, -17.585], [-3.705, 4.624, -15.99], [-1.124, 3.176, -15.533], [-2.646, 8.728, -15.362], [1.924, 3.271, -15.424], [0.016, 5.373, -13.803], [1.954, 7.015, -13.648], [-3.856, 10.79, -13.677], [-1.976, 6.964, -13.574], [-5.744, 6.952, -13.521], [-3.857, 5.591, -13.449], [-1.906, 2.742, -11.591], [-1.911, 8.191, -11.548], [-3.841, 4.12, -11.594], [-5.788, 8.182, -11.506], [0.011, 4.104, -11.542], [-3.854, 9.508, -11.469], [1.928, 6.83, -9.655], [-1.908, 6.821, -9.634], [-5.779, 6.803, -9.61], [-3.841, 5.463, -9.644], [0.01, 5.461, -9.629], [-3.858, 10.912, -9.604], [-1.92, 2.732, -7.718], [-1.921, 8.186, -7.709], [-5.775, 8.177, -7.695], [-3.844, 4.097, -7.717], [0.009, 4.094, -7.706], [-3.853, 9.544, -7.688], [-3.848, 5.451, -5.782], [-1.922, 6.818, -5.784], [-7.708, 5.454, -5.77], [-5.777, 6.812, -5.774], [0.003, 5.452, -5.779], [-1.925, 1.37, -5.786], [-1.927, 8.175, -3.854], [-3.854, 4.088, -3.854], [-5.781, 8.175, -3.854], [-3.854, 9.538, -3.854], [-1.927, 2.725, -3.854], [0.0, 4.088, -3.854], [-3.854, 5.45, -1.927], [-1.927, 6.812, -1.927], [-7.708, 5.45, -1.927], [-5.781, 6.812, -1.927], [0.0, 5.45, -1.927], [-1.927, 1.362, -1.927], [-1.927, 8.175, 0.0], [-3.854, 4.088, 0.0], [-5.781, 8.175, 0.0], [-3.854, 9.538, 0.0], [-1.927, 2.725, 0.0], [0.0, 4.088, 0.0], [-3.854, 5.45, 1.927], [-1.927, 6.812, 1.927], [-7.708, 5.45, 1.927], [-5.781, 6.812, 1.927], [0.0, 5.45, 1.927], [-1.927, 1.362, 1.927], [-1.927, 8.175, 3.854], [-3.854, 4.088, 3.854], [-5.781, 8.175, 3.854], [-3.854, 9.538, 3.854], [-1.927, 2.725, 3.854], [0.0, 4.088, 3.854], [-3.856, 5.443, 5.783], [-1.931, 6.811, 5.784], [-7.708, 5.444, 5.784], [-5.781, 6.809, 5.779], [-0.007, 5.445, 5.773], [-1.93, 1.353, 5.77], [-0.01, 4.076, 7.688], [-3.854, 4.078, 7.709], [-3.853, 9.53, 7.714], [-1.933, 2.71, 7.693], [-5.784, 8.169, 7.705], [-1.93, 8.166, 7.717], [-0.02, 5.438, 9.604], [-3.857, 5.438, 9.635], [-3.851, 10.89, 9.644], [1.915, 6.776, 9.602], [-5.774, 6.801, 9.629], [-1.938, 6.808, 9.652], [-0.021, 4.026, 11.467], [-3.857, 4.076, 11.55], [-1.954, 2.697, 11.498], [-3.85, 9.545, 11.592], [-5.776, 8.172, 11.539], [-1.92, 8.163, 11.589], [-3.853, 11.006, 13.45], [1.948, 6.888, 13.497], [-5.853, 6.951, 13.553], [-0.036, 5.297, 13.678], [-1.93, 6.976, 13.647], [-3.88, 5.347, 13.813], [-1.939, 3.162, 15.421], [1.241, 3.245, 15.367], [-1.18, 8.597, 15.511], [-3.792, 10.038, 15.982], [-0.156, 6.734, 17.593], [-0.004, 1.763, 17.741], [-5.056, 5.494, 17.746], [-3.161, 7.775, 18.061], [1.807, 4.492, 18.128], [-2.122, 4.334, 18.198], [-5.64, 7.915, 20.336], [-3.302, 5.886, 20.97], [-0.398, 4.593, 20.817], [-3.442, 10.676, 20.293], [-0.915, 8.703, 19.93], [1.807, 7.165, 20.18], [0.141, 1.714, 22.867], [-4.996, 5.345, 23.463], [-2.058, 3.99, 23.458], [1.672, 4.639, 23.168], [-3.359, 8.599, 22.595], [-0.397, 7.265, 22.608]]}}, {"contact_face": "(100)", "contact_strains_percent": [2.9, -5.6], "area_angstrom2": 63.0, "formula": "Ga34In32P39", "electron_barrier_eV": 1.57, "hole_barrier_eV": 0.66, "interface_energy_J_per_m2": 0.4, "k_mesh": [4, 4, 1], "largest_force_eV_per_angstrom": 0.075, "relaxation_settled": true, "thickest_mixed_layer_angstrom": 0.0, "contact_atoms": 32, "contact_atoms_over_3.6_angstrom_from_the_semiconductors": 20, "structure_from_the_learned_potential": {"lattice_angstrom": [[3.854, 5.45, 0.0], [-7.707, 5.45, 0.0], [-1.652, 5.1, 37.534]], "species": ["In", "In", "In", "In", "In", "In", "In", "In", "P", "P", "P", "P", "P", "P", "Ga", "Ga", "Ga", "Ga", "Ga", "Ga", "P", "P", "P", "Ga", "P", "Ga", "P", "Ga", "P", "Ga", "P", "Ga", "P", "Ga", "P", "Ga", "P", "Ga", "P", "Ga", "P", "Ga", "P", "Ga", "P", "Ga", "P", "Ga", "P", "Ga", "P", "Ga", "P", "Ga", "P", "Ga", "P", "Ga", "P", "Ga", "P", "Ga", "P", "Ga", "P", "P", "P", "P", "Ga", "Ga", "Ga", "Ga", "Ga", "Ga", "P", "P", "P", "Ga", "P", "P", "P", "In", "In", "In", "In", "In", "In", "In", "In", "In", "In", "In", "In", "In", "In", "In", "In", "In", "In", "In", "In", "In", "In", "In", "In"], "cartesian_positions_angstrom": [[-5.675, 7.198, -14.476], [-4.07, 3.151, -15.218], [0.02, 6.131, -13.557], [3.219, 6.081, -13.587], [-3.168, 6.022, -13.514], [-1.932, 8.165, -11.845], [-5.788, 8.199, -11.742], [-1.888, 2.65, -11.767], [-3.853, 9.818, -11.741], [-0.017, 4.366, -11.668], [-3.811, 4.289, -11.704], [-5.77, 6.793, -9.622], [-1.924, 6.853, -9.611], [1.94, 6.801, -9.573], [-3.847, 10.898, -9.637], [-0.01, 5.486, -9.604], [-3.824, 5.458, -9.641], [-5.776, 8.176, -7.711], [-1.918, 2.735, -7.684], [-1.92, 8.191, -7.689], [-3.851, 9.532, -7.714], [0.004, 4.088, -7.705], [-3.843, 4.092, -7.713], [-3.851, 5.454, -5.784], [-1.923, 6.811, -5.774], [-7.704, 5.45, -5.786], [-5.78, 6.814, -5.78], [0.006, 5.452, -5.78], [-1.922, 1.36, -5.768], [-1.927, 8.175, -3.854], [-3.854, 4.088, -3.854], [-5.781, 8.175, -3.854], [-3.854, 9.538, -3.854], [-1.927, 2.725, -3.854], [0.0, 4.088, -3.854], [-3.854, 5.45, -1.927], [-1.927, 6.812, -1.927], [-7.708, 5.45, -1.927], [-5.781, 6.812, -1.927], [0.0, 5.45, -1.927], [-1.927, 1.362, -1.927], [-1.927, 8.175, 0.0], [-3.854, 4.088, 0.0], [-5.781, 8.175, 0.0], [-3.854, 9.538, 0.0], [-1.927, 2.725, 0.0], [0.0, 4.088, 0.0], [-3.854, 5.45, 1.927], [-1.927, 6.812, 1.927], [-7.708, 5.45, 1.927], [-5.781, 6.812, 1.927], [0.0, 5.45, 1.927], [-1.927, 1.362, 1.927], [-1.927, 8.175, 3.854], [-3.854, 4.088, 3.854], [-5.781, 8.175, 3.854], [-3.854, 9.538, 3.854], [-1.927, 2.725, 3.854], [0.0, 4.088, 3.854], [-3.859, 5.447, 5.788], [-1.933, 6.809, 5.779], [-7.706, 5.448, 5.783], [-5.781, 6.81, 5.771], [-0.005, 5.45, 5.783], [-1.931, 1.356, 5.773], [-0.009, 4.068, 7.695], [-3.869, 4.086, 7.719], [-3.85, 9.536, 7.71], [-5.781, 8.182, 7.689], [-1.947, 2.727, 7.694], [-1.926, 8.162, 7.718], [-3.87, 5.445, 9.653], [0.014, 5.4, 9.634], [-3.878, 10.932, 9.613], [-5.788, 6.838, 9.617], [-1.918, 6.759, 9.622], [1.895, 6.821, 9.609], [-5.759, 8.171, 11.576], [0.09, 4.142, 11.67], [-3.961, 9.691, 11.61], [-3.88, 4.391, 11.756], [-1.919, 8.181, 11.735], [-1.982, 2.677, 11.843], [-4.774, 6.293, 13.366], [0.401, 6.044, 13.426], [3.655, 5.997, 13.524], [-2.236, 7.105, 14.522], [-0.089, 3.132, 15.091], [-5.689, 4.353, 15.532], [0.07, 6.103, 16.48], [-5.054, 9.958, 15.86], [-2.808, 3.697, 16.217], [-5.598, 7.091, 16.706], [1.534, 4.232, 18.977], [-2.769, 6.598, 17.597], [2.99, 7.109, 17.871], [-3.051, 9.528, 18.378], [-5.74, 6.569, 19.73], [-2.556, 4.03, 19.281], [-3.227, 9.869, 21.613], [-0.224, 6.842, 19.534], [-0.199, 9.446, 21.883], [2.739, 6.904, 20.985], [-2.917, 6.897, 20.977], [-0.482, 4.388, 21.591]]}, "structure_relaxed_in_r2scan": {"lattice_angstrom": [[3.854, 5.45, 0.0], [-7.707, 5.45, 0.0], [-1.608, 5.053, 37.514]], "species": ["In", "In", "In", "In", "In", "In", "In", "In", "P", "P", "P", "P", "P", "P", "Ga", "Ga", "Ga", "Ga", "Ga", "Ga", "P", "P", "P", "Ga", "P", "Ga", "P", "Ga", "P", "Ga", "P", "Ga", "P", "Ga", "P", "Ga", "P", "Ga", "P", "Ga", "P", "Ga", "P", "Ga", "P", "Ga", "P", "Ga", "P", "Ga", "P", "Ga", "P", "Ga", "P", "Ga", "P", "Ga", "P", "Ga", "P", "Ga", "P", "Ga", "P", "P", "P", "P", "Ga", "Ga", "Ga", "Ga", "Ga", "Ga", "P", "P", "P", "Ga", "P", "P", "P", "In", "In", "In", "In", "In", "In", "In", "In", "In", "In", "In", "In", "In", "In", "In", "In", "In", "In", "In", "In", "In", "In", "In", "In"], "cartesian_positions_angstrom": [[-5.647, 7.225, -14.482], [-4.125, 3.192, -15.196], [0.067, 6.086, -13.585], [3.27, 6.145, -13.585], [-3.168, 6.019, -13.513], [-1.987, 8.129, -11.857], [-5.761, 8.216, -11.723], [-1.886, 2.648, -11.772], [-3.842, 9.851, -11.748], [-0.009, 4.354, -11.664], [-3.84, 4.252, -11.74], [-5.765, 6.784, -9.617], [-1.939, 6.829, -9.61], [1.93, 6.806, -9.564], [-3.858, 10.908, -9.639], [-0.011, 5.484, -9.601], [-3.829, 5.426, -9.653], [-5.772, 8.173, -7.712], [-1.924, 2.737, -7.681], [-1.932, 8.178, -7.697], [-3.851, 9.537, -7.719], [0.005, 4.084, -7.708], [-3.854, 4.081, -7.715], [-3.855, 5.45, -5.786], [-1.924, 6.811, -5.777], [-7.707, 5.449, -5.787], [-5.779, 6.815, -5.782], [0.003, 5.448, -5.782], [-1.924, 1.363, -5.77], [-1.927, 8.175, -3.854], [-3.854, 4.088, -3.854], [-5.781, 8.175, -3.854], [-3.854, 9.538, -3.854], [-1.927, 2.725, -3.854], [0.0, 4.088, -3.854], [-3.854, 5.45, -1.927], [-1.927, 6.812, -1.927], [-7.708, 5.45, -1.927], [-5.781, 6.812, -1.927], [0.0, 5.45, -1.927], [-1.927, 1.362, -1.927], [-1.927, 8.175, 0.0], [-3.854, 4.088, 0.0], [-5.781, 8.175, 0.0], [-3.854, 9.538, 0.0], [-1.927, 2.725, 0.0], [0.0, 4.088, 0.0], [-3.854, 5.45, 1.927], [-1.927, 6.812, 1.927], [-7.708, 5.45, 1.927], [-5.781, 6.812, 1.927], [0.0, 5.45, 1.927], [-1.927, 1.362, 1.927], [-1.927, 8.175, 3.854], [-3.854, 4.088, 3.854], [-5.781, 8.175, 3.854], [-3.854, 9.538, 3.854], [-1.927, 2.725, 3.854], [0.0, 4.088, 3.854], [-3.865, 5.437, 5.789], [-1.939, 6.803, 5.78], [-7.711, 5.444, 5.782], [-5.783, 6.806, 5.772], [-0.012, 5.442, 5.785], [-1.936, 1.354, 5.782], [-0.019, 4.055, 7.698], [-3.885, 4.068, 7.719], [-3.858, 9.528, 7.709], [-5.787, 8.172, 7.687], [-1.96, 2.713, 7.709], [-1.943, 8.144, 7.72], [-3.906, 5.409, 9.656], [-0.008, 5.375, 9.64], [-3.888, 10.92, 9.612], [-5.804, 6.823, 9.609], [-1.948, 6.721, 9.613], [1.873, 6.794, 9.621], [-5.774, 8.154, 11.573], [0.062, 4.121, 11.679], [-3.977, 9.667, 11.604], [-3.923, 4.347, 11.768], [-1.959, 8.126, 11.734], [-2.015, 2.653, 11.858], [-4.793, 6.282, 13.361], [0.449, 5.934, 13.544], [3.634, 5.932, 13.542], [-2.178, 7.041, 14.5], [-0.001, 3.12, 15.051], [-6.019, 4.338, 15.474], [0.358, 6.976, 16.521], [-5.228, 10.264, 16.163], [-2.902, 4.386, 15.765], [-5.395, 7.06, 16.756], [1.678, 4.195, 19.189], [-2.506, 6.828, 17.624], [3.292, 7.485, 17.895], [-3.017, 9.654, 18.372], [-5.735, 6.54, 19.808], [-2.531, 4.08, 19.034], [-3.126, 9.778, 21.639], [-0.148, 6.716, 19.609], [-0.095, 9.383, 21.742], [2.734, 6.716, 20.927], [-2.897, 6.85, 21.042], [-0.601, 4.308, 21.528]]}}, {"contact_face": "(001)", "contact_strains_percent": [5.3, -5.1], "area_angstrom2": 84.0, "formula": "Ga51In47P56", "electron_barrier_eV": 1.63, "hole_barrier_eV": 0.6, "interface_energy_J_per_m2": 0.38, "k_mesh": [4, 2, 1], "largest_force_eV_per_angstrom": 0.047, "relaxation_settled": true, "thickest_mixed_layer_angstrom": 0.1, "contact_atoms": 47, "contact_atoms_over_3.6_angstrom_from_the_semiconductors": 32, "structure_from_the_learned_potential": {"lattice_angstrom": [[3.854, 5.45, 0.0], [-11.561, 5.45, 0.0], [5.747, -0.125, 41.164]], "species": ["In", "In", "In", "In", "In", "In", "In", "In", "In", "In", "In", "In", "In", "In", "P", "P", "P", "In", "P", "Ga", "Ga", "Ga", "Ga", "Ga", "P", "P", "Ga", "P", "P", "P", "P", "P", "P", "Ga", "Ga", "Ga", "Ga", "Ga", "Ga", "Ga", "Ga", "P", "P", "P", "P", "Ga", "P", "Ga", "P", "Ga", "P", "Ga", "P", "Ga", "P", "Ga", "P", "Ga", "P", "Ga", "P", "Ga", "P", "Ga", "P", "Ga", "P", "Ga", "P", "Ga", "P", "Ga", "P", "Ga", "P", "Ga", "P", "Ga", "P", "Ga", "P", "Ga", "P", "Ga", "P", "Ga", "P", "Ga", "P", "Ga", "P", "Ga", "P", "Ga", "P", "Ga", "P", "Ga", "P", "Ga", "P", "P", "P", "P", "P", "Ga", "Ga", "Ga", "Ga", "Ga", "Ga", "Ga", "P", "P", "Ga", "P", "P", "Ga", "P", "P", "P", "P", "In", "In", "In", "In", "In", "In", "In", "In", "In", "In", "In", "In", "In", "In", "In", "In", "In", "In", "In", "In", "In", "In", "In", "In", "In", "In", "In", "In", "In", "In", "In", "In"], "cartesian_positions_angstrom": [[-5.57, 10.247, -17.816], [-5.982, 4.708, -18.155], [1.649, 4.677, -17.874], [-3.687, 1.93, -17.614], [-3.822, 7.026, -17.636], [-1.578, 4.864, -18.094], [-0.084, 1.459, -17.562], [-7.609, 7.268, -17.484], [-3.838, 4.381, -15.909], [-1.019, 3.195, -15.413], [-2.834, 8.716, -15.428], [-9.238, 8.869, -15.282], [-6.136, 8.903, -15.238], [-0.001, 5.398, -13.793], [-1.802, 1.453, -13.621], [-9.693, 6.921, -13.584], [-1.983, 7.012, -13.616], [-7.702, 5.355, -13.663], [-5.744, 6.974, -13.527], [-7.686, 10.853, -13.528], [-3.839, 5.609, -13.492], [-1.894, 2.728, -11.609], [-9.635, 8.172, -11.562], [-1.911, 8.197, -11.573], [-3.832, 4.124, -11.634], [0.016, 4.103, -11.55], [-5.786, 8.176, -11.503], [-7.702, 9.555, -11.544], [-7.707, 4.065, -11.468], [-1.928, 1.384, -9.656], [-1.904, 6.819, -9.651], [-9.627, 6.819, -9.628], [-5.777, 6.796, -9.606], [-3.832, 5.454, -9.664], [0.014, 5.455, -9.631], [-7.71, 10.923, -9.627], [-7.707, 5.454, -9.589], [-1.921, 2.735, -7.719], [-1.918, 8.178, -7.717], [-9.629, 8.184, -7.706], [-5.775, 8.176, -7.696], [-3.846, 4.095, -7.724], [-7.702, 9.544, -7.704], [0.007, 4.093, -7.703], [-7.703, 4.082, -7.679], [-7.705, 5.454, -5.769], [-5.778, 6.81, -5.773], [-3.848, 5.45, -5.788], [-1.922, 6.815, -5.785], [0.003, 0.005, -5.779], [-9.631, 6.816, -5.78], [0.004, 5.454, -5.778], [-1.924, 1.368, -5.787], [-5.781, 8.175, -3.854], [-7.708, 4.088, -3.854], [-5.781, 2.725, -3.854], [-3.854, 4.088, -3.854], [1.927, 2.725, -3.854], [-7.708, 9.538, -3.854], [-1.927, 2.725, -3.854], [0.0, 4.088, -3.854], [-7.708, 5.45, -1.927], [-5.781, 6.812, -1.927], [-3.854, 5.45, -1.927], [-1.927, 6.812, -1.927], [0.0, 0.0, -1.927], [-9.634, 6.812, -1.927], [0.0, 5.45, -1.927], [-1.927, 1.362, -1.927], [-5.781, 8.175, 0.0], [-7.708, 4.088, 0.0], [-1.927, 8.175, 0.0], [-3.854, 4.088, 0.0], [1.927, 2.725, 0.0], [-7.708, 9.538, 0.0], [-1.927, 2.725, 0.0], [0.0, 4.088, 0.0], [-7.708, 5.45, 1.927], [-5.781, 6.812, 1.927], [-3.854, 5.45, 1.927], [-1.927, 6.812, 1.927], [0.0, 0.0, 1.927], [-9.634, 6.812, 1.927], [0.0, 5.45, 1.927], [-1.927, 1.362, 1.927], [-5.781, 8.175, 3.854], [-7.708, 4.088, 3.854], [-5.781, 2.725, 3.854], [-3.854, 4.088, 3.854], [1.927, 2.725, 3.854], [-7.708, 9.538, 3.854], [-1.927, 2.725, 3.854], [0.0, 4.088, 3.854], [-7.716, 5.452, 5.783], [-5.789, 6.811, 5.769], [-3.86, 5.449, 5.774], [-1.931, 6.798, 5.756], [0.001, -0.004, 5.802], [-9.637, 6.817, 5.783], [0.002, 5.442, 5.794], [-1.924, 1.357, 5.785], [-3.86, 4.051, 7.669], [0.006, 4.08, 7.724], [-7.723, 4.076, 7.697], [-7.718, 9.559, 7.756], [-1.943, 8.169, 7.667], [-5.802, 8.185, 7.689], [-1.919, 2.712, 7.724], [-9.63, 8.175, 7.721], [-3.876, 5.429, 9.561], [-0.016, 5.451, 9.651], [-7.72, 5.436, 9.623], [-1.952, 6.778, 9.541], [-5.793, 6.783, 9.561], [-7.694, 10.922, 9.712], [-9.623, 6.833, 9.65], [-1.94, 1.383, 9.69], [-1.941, 2.844, 11.554], [-3.824, 4.22, 11.58], [-0.102, 4.258, 11.69], [-7.697, 4.255, 11.674], [-7.692, 9.75, 11.781], [-1.928, 8.058, 11.743], [-5.791, 8.059, 11.771], [-9.655, 8.136, 11.901], [-4.244, 6.005, 13.407], [-1.0, 5.941, 13.489], [-10.692, 5.978, 13.588], [-7.472, 6.055, 13.499], [-2.019, 1.594, 13.975], [-7.533, 7.781, 15.933], [-5.766, 4.354, 15.495], [-2.036, 4.266, 15.697], [1.936, 4.561, 15.693], [0.174, 2.072, 16.184], [-9.253, 4.521, 15.774], [-0.263, 7.302, 16.252], [-3.676, 7.359, 15.975], [-9.369, 7.84, 18.582], [-0.075, 4.856, 18.206], [-2.048, 7.701, 18.823], [-5.471, 7.917, 18.575], [-11.432, 5.109, 18.112], [-1.998, 2.151, 18.656], [-3.976, 4.937, 18.003], [-7.29, 5.349, 18.007], [-7.519, 7.82, 21.086], [1.992, 4.984, 20.666], [0.01, 7.7, 21.256], [-5.828, 4.898, 20.812], [-9.321, 5.076, 20.401], [0.133, 2.171, 21.038], [-2.153, 4.922, 20.519], [-3.923, 7.598, 21.342]]}, "structure_relaxed_in_r2scan": {"lattice_angstrom": [[3.854, 5.45, 0.0], [-11.561, 5.45, 0.0], [5.788, -0.238, 41.047]], "species": ["In", "In", "In", "In", "In", "In", "In", "In", "In", "In", "In", "In", "In", "In", "P", "P", "P", "In", "P", "Ga", "Ga", "Ga", "Ga", "Ga", "P", "P", "Ga", "P", "P", "P", "P", "P", "P", "Ga", "Ga", "Ga", "Ga", "Ga", "Ga", "Ga", "Ga", "P", "P", "P", "P", "Ga", "P", "Ga", "P", "Ga", "P", "Ga", "P", "Ga", "P", "Ga", "P", "Ga", "P", "Ga", "P", "Ga", "P", "Ga", "P", "Ga", "P", "Ga", "P", "Ga", "P", "Ga", "P", "Ga", "P", "Ga", "P", "Ga", "P", "Ga", "P", "Ga", "P", "Ga", "P", "Ga", "P", "Ga", "P", "Ga", "P", "Ga", "P", "Ga", "P", "Ga", "P", "Ga", "P", "Ga", "P", "P", "P", "P", "P", "Ga", "Ga", "Ga", "Ga", "Ga", "Ga", "Ga", "P", "P", "Ga", "P", "P", "Ga", "P", "P", "P", "P", "In", "In", "In", "In", "In", "In", "In", "In", "In", "In", "In", "In", "In", "In", "In", "In", "In", "In", "In", "In", "In", "In", "In", "In", "In", "In", "In", "In", "In", "In", "In", "In"], "cartesian_positions_angstrom": [[-5.598, 10.206, -17.862], [-6.121, 4.722, -18.113], [1.579, 4.652, -17.89], [-3.689, 1.992, -17.694], [-3.88, 7.039, -17.673], [-1.588, 4.926, -18.034], [-0.167, 1.432, -17.588], [-7.631, 7.296, -17.447], [-3.873, 4.403, -15.941], [-0.99, 3.209, -15.438], [-2.817, 8.671, -15.428], [-9.207, 8.854, -15.28], [-6.087, 8.891, -15.228], [0.014, 5.393, -13.795], [-1.799, 1.464, -13.647], [-9.686, 6.91, -13.585], [-1.979, 6.989, -13.61], [-7.696, 5.341, -13.677], [-5.737, 6.955, -13.527], [-7.687, 10.85, -13.549], [-3.828, 5.575, -13.504], [-1.89, 2.723, -11.612], [-9.622, 8.166, -11.556], [-1.908, 8.187, -11.569], [-3.83, 4.112, -11.624], [0.024, 4.092, -11.548], [-5.785, 8.166, -11.5], [-7.697, 9.554, -11.546], [-7.706, 4.049, -11.469], [-1.923, 1.376, -9.662], [-1.9, 6.811, -9.653], [-9.62, 6.811, -9.63], [-5.773, 6.788, -9.608], [-3.829, 5.447, -9.663], [0.018, 5.448, -9.636], [-7.705, 10.915, -9.63], [-7.703, 5.445, -9.596], [-1.917, 2.728, -7.723], [-1.914, 8.172, -7.719], [-9.625, 8.178, -7.707], [-5.773, 8.17, -7.697], [-3.841, 4.091, -7.725], [-7.697, 9.543, -7.708], [0.013, 4.091, -7.708], [-7.699, 4.079, -7.685], [-7.704, 5.449, -5.772], [-5.776, 6.809, -5.774], [-3.846, 5.447, -5.788], [-1.918, 6.815, -5.786], [0.004, 0.001, -5.78], [-9.628, 6.815, -5.781], [0.006, 5.449, -5.78], [-1.921, 1.368, -5.789], [-5.781, 8.175, -3.854], [-7.708, 4.088, -3.854], [-5.781, 2.725, -3.854], [-3.854, 4.088, -3.854], [1.927, 2.725, -3.854], [-7.708, 9.538, -3.854], [-1.927, 2.725, -3.854], [0.0, 4.088, -3.854], [-7.708, 5.45, -1.927], [-5.781, 6.812, -1.927], [-3.854, 5.45, -1.927], [-1.927, 6.812, -1.927], [0.0, 0.0, -1.927], [-9.634, 6.812, -1.927], [0.0, 5.45, -1.927], [-1.927, 1.362, -1.927], [-5.781, 8.175, 0.0], [-7.708, 4.088, 0.0], [-1.927, 8.175, 0.0], [-3.854, 4.088, 0.0], [1.927, 2.725, 0.0], [-7.708, 9.538, 0.0], [-1.927, 2.725, 0.0], [0.0, 4.088, 0.0], [-7.708, 5.45, 1.927], [-5.781, 6.812, 1.927], [-3.854, 5.45, 1.927], [-1.927, 6.812, 1.927], [0.0, 0.0, 1.927], [-9.634, 6.812, 1.927], [0.0, 5.45, 1.927], [-1.927, 1.362, 1.927], [-5.781, 8.175, 3.854], [-7.708, 4.088, 3.854], [-5.781, 2.725, 3.854], [-3.854, 4.088, 3.854], [1.927, 2.725, 3.854], [-7.708, 9.538, 3.854], [-1.927, 2.725, 3.854], [0.0, 4.088, 3.854], [-7.709, 5.452, 5.779], [-5.782, 6.816, 5.775], [-3.854, 5.448, 5.774], [-1.924, 6.801, 5.76], [0.006, -0.006, 5.802], [-9.629, 6.82, 5.789], [0.005, 5.441, 5.79], [-1.919, 1.357, 5.789], [-3.847, 4.052, 7.674], [0.013, 4.077, 7.725], [-7.71, 4.077, 7.696], [-7.708, 9.555, 7.763], [-1.931, 8.171, 7.668], [-5.79, 8.185, 7.695], [-1.912, 2.707, 7.727], [-9.623, 8.174, 7.726], [-3.856, 5.431, 9.561], [-0.007, 5.444, 9.646], [-7.704, 5.445, 9.61], [-1.936, 6.778, 9.541], [-5.774, 6.784, 9.568], [-7.675, 10.908, 9.725], [-9.612, 6.83, 9.653], [-1.925, 1.366, 9.688], [-1.926, 2.816, 11.561], [-3.798, 4.221, 11.588], [-0.092, 4.238, 11.689], [-7.676, 4.255, 11.661], [-7.67, 9.744, 11.827], [-1.898, 8.066, 11.75], [-5.756, 8.055, 11.797], [-9.641, 8.125, 11.921], [-4.216, 5.998, 13.434], [-1.006, 5.918, 13.473], [-10.612, 5.963, 13.625], [-7.406, 6.012, 13.524], [-2.016, 1.625, 14.027], [-7.473, 7.812, 15.939], [-5.823, 4.253, 15.457], [-2.037, 4.231, 15.746], [1.906, 4.547, 15.75], [0.189, 2.045, 16.157], [-9.225, 4.541, 15.885], [-0.341, 7.21, 16.238], [-3.767, 7.258, 16.096], [-9.354, 8.078, 18.504], [-0.144, 4.814, 18.257], [-2.16, 7.678, 18.806], [-5.403, 8.241, 18.607], [-11.474, 5.275, 18.154], [-2.109, 2.199, 18.627], [-4.106, 4.729, 17.943], [-7.208, 5.538, 18.024], [-7.424, 7.923, 20.962], [1.964, 5.045, 20.656], [-0.108, 7.517, 21.131], [-5.833, 4.894, 20.745], [-9.31, 5.398, 20.367], [0.11, 2.255, 20.881], [-2.302, 4.92, 20.404], [-3.934, 7.494, 21.314]]}}, {"contact_face": "(112)", "contact_strains_percent": [2.9, -1.6], "area_angstrom2": 63.0, "formula": "Ga39In31P44", "electron_barrier_eV": 1.59, "hole_barrier_eV": 0.64, "interface_energy_J_per_m2": 0.46, "rough_electron_barriers_at_the_semiconductors_upper_and_lower_faces_from_the_field_in_its_middle_eV": [1.49, 1.7], "k_mesh": [4, 4, 1], "largest_force_eV_per_angstrom": 0.098, "relaxation_settled": true, "thickest_mixed_layer_angstrom": 1.9, "contact_atoms": 31, "contact_atoms_over_3.6_angstrom_from_the_semiconductors": 18, "structure_from_the_learned_potential": {"lattice_angstrom": [[3.854, 5.45, 0.0], [-7.707, 5.45, 0.0], [-3.573, -0.863, 40.421]], "species": ["In", "In", "In", "P", "In", "In", "In", "In", "P", "P", "P", "Ga", "Ga", "P", "Ga", "Ga", "P", "P", "P", "P", "P", "Ga", "Ga", "Ga", "Ga", "Ga", "Ga", "P", "P", "P", "Ga", "P", "Ga", "P", "Ga", "P", "Ga", "P", "Ga", "P", "Ga", "P", "Ga", "P", "Ga", "P", "Ga", "P", "Ga", "P", "Ga", "P", "Ga", "P", "Ga", "P", "Ga", "P", "Ga", "P", "Ga", "P", "Ga", "P", "Ga", "P", "Ga", "P", "Ga", "P", "Ga", "P", "P", "P", "P", "Ga", "Ga", "Ga", "Ga", "Ga", "Ga", "P", "P", "P", "P", "Ga", "P", "Ga", "P", "In", "In", "In", "P", "In", "In", "In", "In", "In", "In", "In", "In", "In", "In", "In", "In", "In", "In", "In", "In", "In", "In", "In", "In", "In"], "cartesian_positions_angstrom": [[-3.282, 6.435, -17.162], [2.382, 5.728, -16.988], [1.484, 3.247, -15.537], [-3.855, 4.451, -15.584], [-2.398, 8.809, -15.387], [-1.622, 3.152, -15.482], [-0.044, 5.324, -13.765], [-3.736, 10.791, -13.713], [-5.708, 7.062, -13.556], [1.957, 6.886, -13.597], [-1.95, 6.988, -13.573], [-3.843, 5.636, -13.534], [-1.934, 2.728, -11.591], [-3.838, 4.16, -11.632], [-5.773, 8.202, -11.513], [-1.888, 8.206, -11.549], [-0.003, 4.074, -11.525], [-3.833, 9.527, -11.494], [-5.768, 6.81, -9.617], [1.916, 6.819, -9.651], [-1.902, 6.829, -9.632], [-3.83, 5.465, -9.661], [0.001, 5.45, -9.623], [-3.85, 10.921, -9.617], [-1.925, 2.728, -7.72], [-5.771, 8.181, -7.701], [-1.917, 8.19, -7.709], [-3.842, 4.102, -7.722], [0.004, 4.086, -7.696], [-3.85, 9.548, -7.692], [-3.849, 5.452, -5.787], [-1.923, 6.817, -5.781], [-7.705, 5.457, -5.776], [-5.776, 6.815, -5.776], [0.005, 5.454, -5.78], [-1.924, 1.37, -5.785], [-1.927, 8.175, -3.854], [-3.854, 4.088, -3.854], [-5.781, 8.175, -3.854], [-3.854, 9.538, -3.854], [-1.927, 2.725, -3.854], [0.0, 4.088, -3.854], [-3.854, 5.45, -1.927], [-1.927, 6.812, -1.927], [-7.708, 5.45, -1.927], [-5.781, 6.812, -1.927], [0.0, 5.45, -1.927], [-1.927, 1.362, -1.927], [-1.927, 8.175, 0.0], [-3.854, 4.088, 0.0], [-5.781, 8.175, 0.0], [-3.854, 9.538, 0.0], [-1.927, 2.725, 0.0], [0.0, 4.088, 0.0], [-3.854, 5.45, 1.927], [-1.927, 6.812, 1.927], [-7.708, 5.45, 1.927], [-5.781, 6.812, 1.927], [0.0, 5.45, 1.927], [-1.927, 1.362, 1.927], [-1.927, 8.175, 3.854], [-3.854, 4.088, 3.854], [-5.781, 8.175, 3.854], [-3.854, 9.538, 3.854], [-1.927, 2.725, 3.854], [0.0, 4.088, 3.854], [-3.857, 5.454, 5.771], [-1.931, 6.812, 5.78], [-7.711, 5.446, 5.782], [-5.789, 6.811, 5.772], [-0.003, 5.45, 5.792], [-1.925, 1.36, 5.785], [-3.852, 4.069, 7.672], [-3.872, 9.525, 7.701], [-0.004, 4.102, 7.736], [-5.799, 8.174, 7.696], [-1.935, 8.172, 7.71], [-1.921, 2.722, 7.716], [-3.876, 5.436, 9.571], [-0.006, 5.478, 9.674], [-3.862, 10.871, 9.63], [-5.795, 6.774, 9.577], [-1.952, 6.812, 9.641], [1.933, 6.82, 9.667], [-3.883, 4.123, 11.517], [-1.945, 2.818, 11.518], [-0.056, 4.169, 11.636], [-1.932, 8.195, 11.548], [-3.798, 9.622, 11.633], [-5.789, 8.015, 11.807], [-4.237, 5.693, 13.572], [-7.146, 5.888, 13.522], [-2.1, 7.09, 13.66], [-0.277, 5.286, 13.961], [-2.075, 1.996, 14.086], [-1.104, 8.851, 15.331], [2.516, 4.776, 15.548], [0.302, 2.753, 15.785], [-1.284, 5.219, 17.0], [-4.289, 7.627, 16.982], [-2.671, 2.314, 17.119], [-6.357, 5.347, 17.153], [2.179, 5.275, 18.576], [-1.654, 7.914, 18.528], [0.349, 2.572, 18.883], [-3.704, 4.943, 18.956], [-6.9, 4.999, 20.324], [-2.156, 2.941, 20.742], [-4.449, 7.672, 20.287], [-0.384, 5.553, 20.192], [-3.981, 5.232, 22.181], [0.989, 3.05, 22.086], [-1.627, 7.808, 21.899], [1.756, 6.022, 22.54]]}, "structure_relaxed_in_r2scan": {"lattice_angstrom": [[3.854, 5.45, 0.0], [-7.707, 5.45, 0.0], [-3.782, -1.232, 40.254]], "species": ["In", "In", "In", "P", "In", "In", "In", "In", "P", "P", "P", "Ga", "Ga", "P", "Ga", "Ga", "P", "P", "P", "P", "P", "Ga", "Ga", "Ga", "Ga", "Ga", "Ga", "P", "P", "P", "Ga", "P", "Ga", "P", "Ga", "P", "Ga", "P", "Ga", "P", "Ga", "P", "Ga", "P", "Ga", "P", "Ga", "P", "Ga", "P", "Ga", "P", "Ga", "P", "Ga", "P", "Ga", "P", "Ga", "P", "Ga", "P", "Ga", "P", "Ga", "P", "Ga", "P", "Ga", "P", "Ga", "P", "P", "P", "P", "Ga", "Ga", "Ga", "Ga", "Ga", "Ga", "P", "P", "P", "P", "Ga", "P", "Ga", "P", "In", "In", "In", "P", "In", "In", "In", "In", "In", "In", "In", "In", "In", "In", "In", "In", "In", "In", "In", "In", "In", "In", "In", "In", "In"], "cartesian_positions_angstrom": [[-3.609, 6.403, -17.12], [2.399, 5.863, -17.2], [1.926, 3.28, -15.478], [-3.908, 4.37, -15.561], [-2.411, 8.656, -15.413], [-1.525, 3.274, -15.46], [-0.064, 5.333, -13.807], [-3.795, 10.756, -13.74], [-5.732, 6.985, -13.539], [1.936, 6.915, -13.662], [-1.999, 6.944, -13.511], [-3.874, 5.561, -13.504], [-1.938, 2.708, -11.606], [-3.855, 4.117, -11.606], [-5.794, 8.174, -11.514], [-1.921, 8.19, -11.524], [-0.014, 4.063, -11.547], [-3.859, 9.513, -11.492], [-5.779, 6.795, -9.616], [1.91, 6.808, -9.662], [-1.92, 6.808, -9.622], [-3.846, 5.443, -9.65], [-0.01, 5.44, -9.64], [-3.863, 10.909, -9.619], [-1.932, 2.718, -7.725], [-5.778, 8.168, -7.702], [-1.929, 8.177, -7.704], [-3.852, 4.087, -7.715], [-0.0, 4.079, -7.711], [-3.858, 9.539, -7.697], [-3.853, 5.447, -5.785], [-1.926, 6.813, -5.779], [-7.71, 5.45, -5.777], [-5.781, 6.81, -5.775], [-0.002, 5.445, -5.786], [-1.929, 1.364, -5.787], [-1.927, 8.175, -3.854], [-3.854, 4.088, -3.854], [-5.781, 8.175, -3.854], [-3.854, 9.538, -3.854], [-1.927, 2.725, -3.854], [0.0, 4.088, -3.854], [-3.854, 5.45, -1.927], [-1.927, 6.812, -1.927], [-7.708, 5.45, -1.927], [-5.781, 6.812, -1.927], [0.0, 5.45, -1.927], [-1.927, 1.362, -1.927], [-1.927, 8.175, 0.0], [-3.854, 4.088, 0.0], [-5.781, 8.175, 0.0], [-3.854, 9.538, 0.0], [-1.927, 2.725, 0.0], [0.0, 4.088, 0.0], [-3.854, 5.45, 1.927], [-1.927, 6.812, 1.927], [-7.708, 5.45, 1.927], [-5.781, 6.812, 1.927], [0.0, 5.45, 1.927], [-1.927, 1.362, 1.927], [-1.927, 8.175, 3.854], [-3.854, 4.088, 3.854], [-5.781, 8.175, 3.854], [-3.854, 9.538, 3.854], [-1.927, 2.725, 3.854], [0.0, 4.088, 3.854], [-3.862, 5.454, 5.77], [-1.936, 6.818, 5.784], [-7.715, 5.448, 5.784], [-5.79, 6.818, 5.778], [-0.01, 5.452, 5.786], [-1.93, 1.363, 5.788], [-3.859, 4.076, 7.681], [-3.878, 9.538, 7.717], [-0.018, 4.107, 7.73], [-5.805, 8.187, 7.699], [-1.947, 8.182, 7.712], [-1.932, 2.724, 7.72], [-3.882, 5.457, 9.571], [-0.039, 5.492, 9.651], [-3.873, 10.89, 9.651], [-5.802, 6.79, 9.579], [-1.969, 6.842, 9.653], [1.907, 6.82, 9.669], [-3.897, 4.148, 11.516], [-1.989, 2.803, 11.541], [-0.093, 4.162, 11.597], [-1.951, 8.237, 11.566], [-3.807, 9.673, 11.686], [-5.796, 8.06, 11.814], [-4.208, 5.689, 13.614], [-7.13, 5.993, 13.548], [-2.099, 7.141, 13.687], [-0.237, 5.356, 13.857], [-2.05, 1.989, 14.162], [-0.774, 8.714, 15.356], [2.505, 4.864, 15.676], [0.175, 2.996, 15.744], [-1.941, 5.335, 16.729], [-4.245, 7.706, 17.092], [-2.462, 1.84, 17.401], [-6.169, 5.478, 16.614], [2.324, 4.664, 18.94], [-1.486, 8.123, 18.32], [0.4, 2.377, 18.719], [-3.82, 5.068, 19.185], [-6.646, 5.294, 20.245], [-2.036, 2.978, 20.458], [-3.952, 7.725, 20.668], [-0.454, 5.531, 19.737], [-4.328, 5.193, 22.482], [1.046, 2.942, 21.908], [-1.137, 7.752, 21.813], [1.471, 6.045, 22.237]]}}], "notes_on_the_results": {"notes": ["in cells 1, 2, 3 and 4 the two interfaces together are rich in the semiconductor's anions, as the search could choose among a face's endings and add atoms; a real contact with fewer to draw on could have another barrier", "in 1 of its 4 cells the two crystals have mixed, so the interface isn't abrupt: the barrier there is that of the mixed layer found, and not of the contact's own crystal and face, and the interface energy includes the heat of that reaction, as far as this thin cell and short search let it go", "the search could add or remove atoms at the chemical potentials given, as if from a reservoir, and the interface energy includes what that gained; had the two crystals been their only source, with pure elements left over, the same cells would give 0.70 J/m², or less if those elements reacted in turn", "in cells 1, 2 and 3 the thin contact has sheared, changed its structure or lost its order, as most atoms in its middle have left its crystal's sites, and the interface energy includes what that gained", "the learned potential has this contact's own cell up to 4% from r²SCAN's, so its choice of cells, and the strain energy that the interface energy rests on, are less sure"]}, "run_times": ["structure search with the learned potential PET-MAD, 6 runs (105 to 155 atoms): 379 to 577 s each on 16 vCPUs (AMD EPYC).", "r²SCAN relaxation in our DFT code, 4 runs (105 to 154 atoms): 172 to 419 s each on 16 vCPUs (Intel Xeon).", "r²SCAN single point in our DFT code (122 atoms): 804 s on 16 vCPUs (Intel Xeon).", "r²SCAN single point in our DFT code, 3 runs (105 to 154 atoms): 156 to 284 s each on 16 vCPUs (Intel Xeon)."]}